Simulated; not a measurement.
{"conductor": "CuAl2 (θ phase)", "boundary": "(211) twin boundary", "disorientation_deg": 68, "guest": "Cl in place of Cu", "series": ["The resistance that guests add to the (211) twin boundary of CuAl2 (θ phase)", "The resistance that Cl adds to conductors' grain boundaries"], "method": "Landauer transmission at zero bias between two semi-infinite perfect crystals, from plane-wave PAW DFT in our DFT code, in r²SCAN, PBEsol and LAK (the meta-GGA of Lebeda, Aschebrock and Kümmel), all on one structure. The junction's potential comes from a slab of 120 atoms, with about 15 Å or more of each crystal, k-points that span 38 Å or more, a Gaussian smearing of 0.1 eV and no search for lower electronic states. Each crystal's potential comes from a bulk run of its own. The plane waves fade out smoothly around 450 eV in r²SCAN, 390 eV in PBEsol and 570 eV in LAK. The conductance per area, G, is averaged over the electrons' energies at 300 K, with the atoms at rest, and is summed over 1,035 inequivalent k-points in r²SCAN, which the program refined. With G₁ and G₂ the perfect crystals' ballistic conductances, the specific resistance is 1/G − (1/G₁ + 1/G₂)/2, a formula that takes the arriving electrons' directions to be randomised. 1 fΩ m² is 10⁻¹⁵ Ω m². Those sizes and methods are of the cell with 2.71 guests per nm². The clean boundary has the same cutoffs, in its own repeat.", "structure_found_by": "The clean boundary is flat, ordered and at 0 K. 873 trials on interatomic potentials, ranked by the learned potential PET-MAD, proposed its forms, at the crystal's own composition. r²SCAN relaxed the best in a periodic bicrystal, whose boundaries are about 14 Å apart, and this is the lowest that ended soundly, or the simplest that ties with it. It was then set between two perfect crystals at r²SCAN's lattice, which were held at the offset of that bicrystal's grains, and r²SCAN relaxed the 19 Å between them again, in a slab with about 7 Å or more of each. At 1.36 guests per nm², a learned potential proposed the guest's sites, r²SCAN relaxed 7 of them, and the lowest sound one was taken. Each denser cell starts from that site in a smaller repeat, with no new search, so it needn't be the lowest form at its coverage, and whether it would form wasn't calculated. Every cell was relaxed as a bicrystal with guests at one of its two boundaries, whose grains could part and slide, and then between perfect crystals as the clean one was. The guests are an ordered array, and not a random one. The dilute guest had no moment over 0.1 μB, so no cell has spin.", "tests": "On 15 ordered grain boundaries in 11 conductors, 25 Å of each crystal in the slab changed the resistance by at most 0.5%. Relaxing a region about 10 Å thicker around each of those boundaries changed its resistance by at most 2%. As a second code, SIESTA with TBtrans repeated 200 of our smaller ordered boundaries in PBEsol, on the same structures and by the same formula. Of those, 95 had a guest, and 183 were drawn at random. It gave no result on 2 more. Our DFT code's whole resistance differed from SIESTA's by a median 1.3%, and by at most 20%. In seven null tests, in which the guest was the host's own atom in a shaken supercell, the resistance came within 1.5% of the clean boundary's, and our margin for a real change is twice that. Without the refined run, what the guests add in the main method moved by a median 0.2% of the clean boundary's resistance, and by at most 3%, in 51 cells of 19 cases. A null test at copper's coherent twin was then 3.6% off, so without that run the margin is 7% at a boundary that reflects under a tenth.", "lab_check": "We found no usable measurement of what a known amount of an impurity adds to a boundary's resistance. On elemental metals' clean boundaries this method missed its lab check, as in earlier studies, since real polycrystals resisted up to several times as much.", "doubts": ["Some of these results are doubtful; see the notes after them."], "the_dilute_site": {"about": "In r²SCAN, PBEsol and RPBE, on r²SCAN's structures, scaled to each method's lattice, at a fixed length and at 0 K. A negative energy favours the boundary over the guest's lowest such site in the bulk. In 20 tests, twice the area moved such an energy by about 0.04 eV on average (3 to 6% of the mean size), and by 0.2 eV at most. The lab check above isn't of these energies.", "sort": "in place of Cu", "distance_from_the_boundary's_plane_A": 0.47}, "by_coverage": [{"guests_per_nm2": 1.36, "guests'_spacing_along_their_rows_and_between_those_A": [8.4, 8.8], "doubts": ["Some of these results are doubtful; see the notes after them."], "results": {"r²SCAN": {"specific_resistance_fOhm_m2": 1.13, "conductance_per_fOhm_m2": 0.4586, "perfect_crystal's_ballistic_conductance_per_fOhm_m2": 0.952, "percent_of_channels_reflected": 51.8, "program's_estimate_of_the_k_sum's_error_in_the_conductance_percent": 0.8}, "PBEsol": {"specific_resistance_fOhm_m2": 1.05, "conductance_per_fOhm_m2": 0.4856, "perfect_crystal's_ballistic_conductance_per_fOhm_m2": 0.987, "percent_of_channels_reflected": 50.8, "program's_estimate_of_the_k_sum's_error_in_the_conductance_percent": 0.8}, "LAK": {"specific_resistance_fOhm_m2": 1.18, "conductance_per_fOhm_m2": 0.4446, "perfect_crystal's_ballistic_conductance_per_fOhm_m2": 0.932, "percent_of_channels_reflected": 52.3, "program's_estimate_of_the_k_sum's_error_in_the_conductance_percent": 0.7}}, "clean_boundary's_specific_resistance_fOhm_m2": {"r²SCAN": 0.914, "PBEsol": 0.867, "LAK": 0.948}, "added_resistance_fOhm_m2": {"r²SCAN": 0.216, "PBEsol": 0.18, "LAK": 0.229}, "added_as_percent_of_the_clean": {"r²SCAN": 24, "PBEsol": 21, "LAK": 24}, "agreement": "All 3 methods with a value have it raise the resistance, by 21% to 24%.", "in_r²SCAN": {"guest's_neighbours_within_1.25_times_its_shortest_bonds_A": {"Al": [2.28, 2.58, 2.59, 2.68, 2.84]}, "widening_over_the_clean_boundary_A": 0.2, "grains'_slide_from_the_start_A": 0.17, "largest_change_in_a_distance_under_3.5_A_from_the_start_A": 0.12, "guest's_Bader_charge_e": "left out, as the program doubted its basins"}, "notes_on_the_results": {"doubts": ["In r²SCAN and PBEsol and LAK this cell or the clean one lacks the second, refined self-consistent run, so their difference is less sure."]}}, {"guests_per_nm2": 2.71, "guests'_spacing_along_their_rows_and_between_those_A": [4.9, 7.6], "doubts": ["Some of these results are doubtful; see the notes after them."], "results": {"r²SCAN": {"specific_resistance_fOhm_m2": 1.07, "conductance_per_fOhm_m2": 0.4705, "perfect_crystal's_ballistic_conductance_per_fOhm_m2": 0.952, "percent_of_channels_reflected": 50.6, "program's_estimate_of_the_k_sum's_error_in_the_conductance_percent": 0.7}, "PBEsol": {"specific_resistance_fOhm_m2": 0.985, "conductance_per_fOhm_m2": 0.5006, "perfect_crystal's_ballistic_conductance_per_fOhm_m2": 0.988, "percent_of_channels_reflected": 49.3, "program's_estimate_of_the_k_sum's_error_in_the_conductance_percent": 0.7}, "LAK": {"specific_resistance_fOhm_m2": 1.13, "conductance_per_fOhm_m2": 0.4548, "perfect_crystal's_ballistic_conductance_per_fOhm_m2": 0.932, "percent_of_channels_reflected": 51.2, "program's_estimate_of_the_k_sum's_error_in_the_conductance_percent": 0.7}}, "clean_boundary's_specific_resistance_fOhm_m2": {"r²SCAN": 0.914, "PBEsol": 0.867, "LAK": 0.948}, "added_resistance_fOhm_m2": {"r²SCAN": 0.161, "PBEsol": 0.119, "LAK": 0.178}, "added_as_percent_of_the_clean": {"r²SCAN": 18, "PBEsol": 14, "LAK": 19}, "agreement": "All 3 methods with a value have it raise the resistance, by 14% to 19%.", "in_r²SCAN": {"guest's_neighbours_within_1.25_times_its_shortest_bonds_A": {"Al": [2.35, 2.35, 2.65, 2.79, 2.86]}, "widening_over_the_clean_boundary_A": 0.27, "grains'_slide_from_the_start_A": 0.23, "largest_change_in_a_distance_under_3.5_A_from_the_start_A": 1.54, "guest's_Bader_charge_e": -1.11}, "notes_on_the_results": {"doubts": ["From its start at the searched site the grains slid by 0.2 Å, and neighbours' distances changed by up to 1.5 Å. So the boundary has changed its form, and the added resistance includes that.", "In r²SCAN and PBEsol and LAK this cell or the clean one lacks the second, refined self-consistent run, so their difference is less sure."]}}], "the_boundary": {"about": "In r²SCAN, for the clean boundary in the periodic bicrystal. A bond joins unlike atoms within 3.2 Å. An atom is disturbed if its neighbours lie, as a root mean square, over a tenth of the shortest bond from their places in either grain.", "lattice_constants_A": [6.001, 6.001, 4.8], "energy_J_m2": 0.283, "excess_volume_A3_per_A2": 0.0, "repeat's_area_A2": 36.9, "the_boundary's_plane_is": "no mirror or glide plane", "disturbed_atoms_per_nm2": 35.2, "net_bonds_missing_per_nm2": 2.7, "shortest_distances_A": {"bicrystal": {"Al–Al": 2.63, "Al–Cu": 2.45, "Cu–Cu": 2.38}, "bulk": {"Al–Al": 2.7, "Al–Cu": 2.56, "Cu–Cu": 2.4}}}, "structure_at_2.71_guests_per_nm2": {"guest's_place_among_the_atoms_between_counted_from_0": 22, "repeat_in_the_plane_A": [[7.6847, 0.0, 0.0], [0.8445, 4.8015, 0.0]], "lower_crystal": {"fills_the_heights_below_A": 4.811, "vectors_A": [[0.8445, 4.8015, 0.0], [-7.6847, 0.0, 0.0], [-3.8423, -1.8753, 2.3425]], "atoms_A": [["Cu", 8.498, 4.618, 6.568], ["Cu", 6.999, 6.081, 7.74], ["Al", 12.337, 5.218, 8.273], ["Al", 7.002, 3.606, 8.377], ["Al", 9.993, 3.074, 7.952], ["Al", 9.345, 5.75, 8.698]]}, "atoms_between_A": [["Cu", 2.317, 3.158, 5.388], ["Al", 5.318, 0.152, 5.61], ["Al", 7.662, 2.292, 5.936], ["Al", 2.323, 0.683, 6.04], ["Al", 4.671, 2.815, 6.344], ["Cu", 0.834, 4.618, 6.582], ["Cu", 6.171, 1.275, 7.734], ["Al", 2.32, 3.093, 7.946], ["Al", 3.822, 0.399, 8.259], ["Al", 7.021, 3.595, 8.378], ["Al", 0.825, 0.964, 8.735], ["Cu", 4.638, 2.736, 8.874], ["Cu", 3.149, 4.253, 10.145], ["Al", 6.162, 1.112, 10.277], ["Al", 3.082, 1.838, 10.561], ["Al", 0.755, 3.39, 10.651], ["Al", 5.471, 3.71, 10.935], ["Cu", 0.862, 0.925, 11.349], ["Cu", 6.89, 2.271, 12.396], ["Al", 3.174, 0.322, 12.711], ["Al", 6.888, 4.717, 12.933], ["Al", 4.752, 2.404, 13.485], ["Cl", 2.14, 3.547, 13.705], ["Al", 0.979, 1.511, 13.819], ["Cu", 6.85, 2.976, 14.921], ["Al", 3.186, 0.962, 15.426], ["Al", 6.085, 0.584, 15.704], ["Al", 1.406, 3.733, 15.925], ["Al", 4.664, 3.152, 16.127], ["Cu", 0.758, 1.387, 16.251], ["Cu", 3.12, 4.644, 17.451], ["Al", 6.948, 2.875, 17.629], ["Al", 4.641, 0.711, 17.997], ["Al", 2.306, 2.301, 18.101], ["Al", 7.608, 0.226, 18.402], ["Cu", 4.644, 3.184, 18.638], ["Cu", 6.143, 1.728, 19.807], ["Al", 3.142, 4.716, 20.006], ["Al", 0.811, 2.57, 20.325], ["Al", 6.139, 4.195, 20.442], ["Al", 3.796, 2.037, 20.753], ["Cu", 7.641, 0.243, 20.953], ["Cu", 2.302, 3.576, 22.124], ["Al", 6.146, 1.783, 22.348], ["Al", 4.641, 4.445, 22.677], ["Al", 1.46, 1.249, 22.771], ["Al", 7.645, 3.915, 23.093], ["Cu", 3.802, 2.119, 23.315]], "upper_crystal": {"fills_the_heights_above_A": 23.891, "vectors_A": [[-0.8445, -4.8015, 0.0], [7.6847, 0.0, 0.0], [3.8423, 1.8753, 2.3425]], "atoms_A": [["Cu", -0.043, 0.234, 20.962], ["Cu", 1.456, -1.229, 22.134], ["Al", -3.882, -0.366, 22.667], ["Al", 1.453, 1.247, 22.772], ["Al", -1.539, 1.778, 22.346], ["Al", -0.891, -0.897, 23.092]]}}, "notes_on_the_results": {"doubts": ["Its disturbed atoms lie in separate layers, or spread over more than 9 Å, so it may include a fault beside the named boundary, and its values are those of the whole."]}, "run_times": ["r²SCAN relaxation between two leads, in our DFT code (84 atoms): 11 s on one H200.", "r²SCAN relaxation of a bicrystal and its third vector, in our DFT code, 2 runs (144 atoms): 108 to 238 s each on 32 vCPUs (AMD EPYC 9755).", "r²SCAN relaxation between two leads, in our DFT code (168 atoms): 14 s on one H100.", "r²SCAN transmission in our DFT code, 2 runs (120 to 240 atoms): 107 to 231 s each on one H100.", "PBEsol transmission in our DFT code, 3 runs (120 to 240 atoms): 82 to 222 s each on one H100.", "LAK transmission in our DFT code, 2 runs (120 to 240 atoms): 143 to 325 s each on one H100.", "r²SCAN transmission in our DFT code (120 atoms): 2,576 s on 32 vCPUs (Intel Xeon).", "LAK transmission in our DFT code (120 atoms): 1,526 s on 32 vCPUs (AMD EPYC).", "r²SCAN relaxation of a bicrystal and its third vector, in our DFT code, 2 runs (72 atoms): 87 to 253 s each on 16 vCPUs (AMD EPYC 9755, Intel Xeon).", "r²SCAN relaxation between two leads, in our DFT code (84 atoms): 78 s on 32 vCPUs (AMD EPYC 9755)."]}